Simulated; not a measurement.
{"formula": "K4BeF6", "space_group": "Cc", "property": "electric field gradients and quadrupole couplings", "method": {"name": "r²SCAN", "program": "dft", "known_error": "In our tests on 74 crystals, 83 quadrupole couplings of various elements lay typically 10% from the measured ones, and within 25% four times in five, though small ones can be far off."}, "notes": ["The gradients are for atoms at rest. Vzz is the tensor's principal value of largest size. A coupling is the size of eQVzz/h, for the isotope's tabulated quadrupole moment Q (Stone, IAEA, INDC(NDS)-0833, 2021). A site's number counts its element's sites in the structure's order.", "The remaining notes are on the crystal's structure and ground state.", "The gap of a halide in r²SCAN is typically 25 to 35% too narrow, by our tests."], "caution": "The crystal's structure or ground state is in some doubt; see the notes after the results.", "values": {"sites": {"K1": {"Vzz_1e21_V_per_m2": -2.51, "asymmetry": 0.65, "Vzz_axis": "at 77° to its shortest bond (to F)", "isotope": "39K", "quadrupole_coupling_size_MHz": 3.66, "highest_NQR_line_MHz": 1.96}, "K2": {"Vzz_1e21_V_per_m2": 2.15, "asymmetry": 0.56, "Vzz_axis": "at 65° to its shortest bond (to F)", "isotope": "39K", "quadrupole_coupling_size_MHz": 3.13, "highest_NQR_line_MHz": 1.64}, "K3": {"Vzz_1e21_V_per_m2": 2.68, "asymmetry": 0.67, "Vzz_axis": "at 88° to its shortest bond (to F)", "isotope": "39K", "quadrupole_coupling_size_MHz": 3.91, "highest_NQR_line_MHz": 2.1}, "K4": {"Vzz_1e21_V_per_m2": -3.24, "asymmetry": 0.26, "Vzz_axis": "at 17° to its shortest bond (to F)", "isotope": "39K", "quadrupole_coupling_size_MHz": 4.73, "highest_NQR_line_MHz": 2.39}, "Be": {"Vzz_1e21_V_per_m2": -0.027, "asymmetry": 0.18, "isotope": "9Be", "quadrupole_coupling_size_MHz": 0.034, "highest_NQR_line_MHz": 0.017}, "F1": {"Vzz_1e21_V_per_m2": -0.82, "asymmetry": 0.67}, "F2": {"Vzz_1e21_V_per_m2": 5.0, "asymmetry": 0.15}, "F3": {"Vzz_1e21_V_per_m2": 0.65, "asymmetry": 0.73}, "F4": {"Vzz_1e21_V_per_m2": 5.1, "asymmetry": 0.13}, "F5": {"Vzz_1e21_V_per_m2": 4.89, "asymmetry": 0.07}, "F6": {"Vzz_1e21_V_per_m2": 4.78, "asymmetry": 0.13}}}, "structure": {"cell": {"a": 13.27, "b": 5.897, "c": 9.574, "beta": 105.4}, "sites": [["K", "4a", 0, 0.0878, 0], ["K", "4a", 0.0349, 0.4112, 0.3245], ["K", "4a", 0.1955, 0.2185, 0.7486], ["K", "4a", 0.3077, 0.2866, 0.1387], ["Be", "4a", 0.2922, 0.1982, 0.4767], ["F", "4a", 0.0047, 0.1512, 0.7351], ["F", "4a", 0.1854, 0.0869, 0.4737], ["F", "4a", 0.1159, 0.4201, 0.0959], ["F", "4a", 0.28, 0.4347, 0.4023], ["F", "4a", 0.3567, 0.2297, 0.6356], ["F", "4a", 0.3528, 0.0415, 0.3974]], "relaxed_in": "r²SCAN", "starting_structure": "a calculated one from the Alexandria database"}, "ground_state": {"method": "r²SCAN", "program": "dft", "energy_above_hull_meV_per_atom": 56, "magnetic_order": "none"}, "notes_on_the_results": {"notes": ["The remaining notes are on the crystal's structure and ground state.", "The crystal's relaxation moved far from the starting structure."]}, "run_times": {"this_property": ["r²SCAN single point with electric field gradients (22 atoms, 120 k-points): 23 s on 16 vCPUs (Intel Xeon)."]}}